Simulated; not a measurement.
{"formula": "YNi2GeSi", "space_group": "I4mm", "property": "plasma frequency and Fermi velocity", "method": {"name": "r²SCAN", "program": "The DFT code and BoltzTraP2 26.3.1", "known_error": "In our tests on 28 metals, its plasma frequencies missed the measured ones by 13% in the median and were mostly too high, most of all in the magnets Fe and FeSn, at 1.7 and 2.6 times the measured."}, "notes": ["BoltzTraP2 interpolated the bands from 264 irreducible k-points. The sums over the Fermi surface are at 300 K, without spin–orbit coupling. The plasma frequency is Drude's, unscreened. All electrons are taken to have one mean free path λ, which isn't calculated. Correlations that make electrons heavier are left out."], "structure": {"cell": {"a": 3.986, "c": 9.645}, "sites": [["Y", "2a", 0, 0, 0], ["Ni", "4b", 0, 0.5, 0.244], ["Ge", "2a", 0, 0, 0.3739], ["Si", "2a", 0, 0, 0.6307]], "relaxed_in": "r²SCAN", "starting_structure": "a calculated one from the Open Quantum Materials Database"}, "values": {"plasma_frequency_eV": 4.92, "rms_fermi_velocity_1e5_m_per_s": 4.77, "resistivity_times_mean_free_path_1e-16_ohm_m2": 10.8, "lowest_plasma_frequency_eV": 4.46, "highest_plasma_frequency_eV": 5.73, "resistivity_times_mean_free_path_along_best_axis_1e-16_ohm_m2": 8.88, "resistivity_times_mean_free_path_along_worst_axis_1e-16_ohm_m2": 12.1}, "ground_state": {"method": "r²SCAN", "program": "dft", "energy_above_hull_meV_per_atom": 0, "magnetic_order": "none"}, "notes_on_the_results": {"notes": ["The plasma frequency is 4.46 eV in the ab plane and 5.73 along c, with a root mean square of 4.92. On their own k-mesh, these sums have 0.62 states per eV and atom at the Fermi level.", "The resistivity times λ is 12.1 × 10⁻¹⁶ Ω m² in the ab plane and 8.88 along c, with a harmonic mean of 10.8."]}, "run_times": {"this_property": ["r²SCAN single point with band energies, 3 runs (5 atoms, 576 k-points): from 12 s (bands at 100 k-points) to 25 s (bands at 320 k-points) on 4 vCPUs (AMD EPYC), summing to 57 s.", "BoltzTraP2, band interpolation and Boltzmann transport, 2 runs (5 atoms, 4 bands): 9 s (100 irreducible k-points) and 11 s (264 irreducible k-points) on 4 vCPUs (AMD EPYC).", "Together these used 5.1 vCPU-minutes."]}}